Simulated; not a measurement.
{"formula": "Fe5Ni7", "space_group": "C2/m", "property": "relaxed structure and formation energy", "method": {"name": "r²SCAN", "program": "dft", "known_error": "On magnetic metals in our tests, it missed measured formation enthalpies by 0.08 eV per atom and volumes by 2% on average. Its competing phases and elements may have used any of our builds. Put on one zero, their energies agreed within 0.13 meV per atom in nine of ten, but about one magnetic run in fifty ended in another state."}, "notes": ["A learned potential took the relaxation's first steps, and DFT finished it. No distortion of lower symmetry was looked for, except any that an order of spins or orbitals brings, so the crystal may be unstable against one.", "The hull is built from a list of measured and predicted phases of these elements, in the same method. Most of those were relaxed by a learned potential and then loosely by DFT, which in a few left the potential's cell as it was.", "In our tests the cohesive energies of 22 transition metals missed by 0.4 eV per atom on average, and a compound carries its elements' errors in proportion.", "The states at the Fermi level are averaged over about 0.1 eV.", "A label such as Fe1 counts that element's sites, in the structure's order.", "The formation energy is relative to ferromagnetic bcc Fe and ferromagnetic fcc Ni.", "r²SCAN puts the magnetic metals Cr, Fe and Co too low in energy beside many of their compounds, so one that has been made can seem unstable, most of all where that element is among its competing phases. In our tests, the formation energies of CoSb, Co₂P, Zr₂Co, HfCo₂, FeGe, FeSi and Cr₃Si lay about 0.1 to 0.2 eV per atom above measured ones, but those of Pt's alloys with Cr or Fe (CrPt₃, FePt, FePt₃ and Fe₃Pt) lay about as far below.", "r²SCAN can give a metal moments that are too large, or that the real one lacks, and can choose the wrong order."], "structure": {"cell": {"a": 12.715, "b": 2.553, "c": 9.204, "beta": 116.79}, "sites": [["Fe", "2a", 0, 0, 0], ["Fe", "4i", 0.1625, 0, 0.4882], ["Fe", "4i", 0.2948, 0, 0.2462], ["Ni", "2d", 0, 0.5, 0.5], ["Ni", "4i", 0.0376, 0, 0.749], ["Ni", "4i", 0.3348, 0, 0.0029], ["Ni", "4i", 0.3691, 0, 0.7543]], "relaxed_in": "r²SCAN", "before_relaxation": {"source": "a calculated one from the Alexandria database", "space_group": "C2/m", "cell": {"a": 13.02, "b": 2.51, "c": 9.295, "beta": 117.37}, "sites": [["Fe", "2a", 0, 0, 0], ["Fe", "4i", 0.1632, 0, 0.4902], ["Fe", "4i", 0.3028, 0, 0.2482], ["Ni", "2d", 0, 0.5, 0.5], ["Ni", "4i", 0.0304, 0, 0.7497], ["Ni", "4i", 0.3341, 0, 0.0017], ["Ni", "4i", 0.3624, 0, 0.7525]]}}, "values": {"formation_energy_eV_per_atom": -0.053, "energy_above_hull_meV_per_atom": 60, "cohesive_energy_eV_per_atom": 4.71, "band_gap_eV": 0.0, "states_at_fermi_level_per_eV_per_atom": 0.65, "unenhanced_sommerfeld_coefficient_mJ_per_K2_per_mol_of_atoms": 1.53, "density_g_per_cm3": 8.59, "volume_Å3_per_atom": 11.11, "magnetic_order": "ferromagnetic", "kind_of_order_is_decided_in_this_method": true, "net_moment_μB_per_formula_unit": 19.29, "dimensions_of_bonding": 3, "is_polar": false, "nearest_neighbours_Å": {"Fe–Ni": 2.44}, "neighbours": {"Fe1": "10 Ni (8 at 2.47 and 2 at 2.56 Å) and 2 Fe at 2.55 Å [cuboctahedron]", "Fe2": "6 Ni at 2.44 to 2.66 Å and 6 Fe (2 at 2.49, 2 at 2.55 and 2 at 2.59 Å) [cuboctahedron]", "Fe3": "8 Ni at 2.44 to 2.60 Å and 4 Fe (2 at 2.55 and 2 at 2.59 Å) [anticuboctahedron]", "Ni1": "6 Fe (4 at 2.47 and 2 at 2.60 Å) and 6 Ni (4 at 2.47 and 2 at 2.55 Å) [cuboctahedron]", "Ni2": "4 Fe (2 at 2.47, 1 at 2.50 and 1 at 2.56 Å) and 8 Ni at 2.47 to 2.55 Å [anticuboctahedron]", "Ni3": "5 Fe (2 at 2.47, 2 at 2.49 and 1 at 2.51 Å) and 7 Ni at 2.48 to 2.55 Å [cuboctahedron]", "Ni4": "7 Fe (4 at 2.44, 2 at 2.47 and 1 at 2.66 Å) and 5 Ni (3 at 2.51 and 2 at 2.55 Å) [anticuboctahedron]"}, "lowest_mixture_of_other_formulas": [{"formula": "FeNi", "space_group": "P4/mmm", "share_of_atoms": 0.667, "formation_energy_eV_per_atom": -0.105, "structure_is_from": "the Materials Project"}, {"formula": "FeNi3", "space_group": "Pm-3m", "share_of_atoms": 0.333, "formation_energy_eV_per_atom": -0.13, "structure_is_from": "the Materials Project"}], "energy_above_that_mixture_meV_per_atom": 60}, "notes_on_the_results": {"notes": ["Another structure of this formula, one from Alexandria in space group C2/m too but with its atoms arranged differently, lies 14 meV per atom below the crystal. That structure has a formation energy of −0.067 eV per atom and 11.1 Å³ per atom, and is listed with 12 atoms in its primitive cell. On its own mesh of k-points, that structure's gap is zero in r²SCAN."]}, "run_times": {"relaxation_and_ground_state": ["The learned potential PET-OMat, first guess at the structure, which DFT may not use (12 atoms): 10 s on 4 vCPUs (AMD EPYC).", "r²SCAN single point, 2 runs (12 atoms): 16 s (81 k-points, spin-polarised) and 20 s (360 k-points, light settings) on 4 vCPUs (AMD EPYC).", "r²SCAN single point, 37 runs (spin-polarised): from 12 s (12 atoms, 360 k-points, light settings) to 99 s (48 atoms, 140 k-points, light settings) on 16 vCPUs (AMD EPYC), summing to 20 min.", "r²SCAN relaxation, 4 runs (spin-polarised): from 35 s (12 atoms, 300 k-points, 7 steps) to 76 s (24 atoms, 150 k-points, 7 steps) on 16 vCPUs (AMD EPYC), summing to 4.1 min.", "r²SCAN single point with band energies, 2 runs (12 atoms, 735 k-points, bands at 241 k-points, spin-polarised): 40 to 47 s each on 16 vCPUs (AMD EPYC).", "Together these used 6.8 vCPU-hours."]}}